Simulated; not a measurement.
{"formula": "LaInWO6", "space_group": "P-31c", "property": "infrared spectrum", "method": {"name": "r²SCAN, from the harmonic vibrations at Γ and the Born charges", "program": "dft", "known_error": "In our tests of r²SCAN on 200 measured infrared and Raman lines of 41 crystals, half of the frequencies were within 1.6% and nine in ten within 7%, soft ones worst, but no intensity was compared with a measurement."}, "notes": ["By symmetry, the optical modes are 3A1g + 8Eg, seen in Raman spectra alone; 5A2u + 9Eu, seen in infrared spectra alone; and 4A1u + 5A2g, seen in neither.", "Only a few kinds of bond are examined in naming a mode's motion, so it may also stretch others.", "The lines are at their harmonic, transverse frequencies. Stability away from Γ wasn't calculated. Intensities are areas, averaged over directions and for a mole of the formula as it's written. A relative one has the largest as 100, and is null where symmetry forbids the line. Brackets give the direction of the field that is absorbed. Only the main shares of the kinetic energy are given.", "The values leave out spin–orbit coupling.", "The remaining notes are on the crystal's structure and ground state.", "In a wide-gap oxide of Ti, V, Nb, Ta, Mo or W, the gap in r²SCAN is typically 0 to 15% below the measured edge of absorption, by our tests."], "caution": "Some of these results are doubtful; see the notes after them.", "values": {"infrared_active_lines": 14, "strongest_line_cm-1": 228, "its_intensity_km_per_mol": 2447, "total_intensity_km_per_mol": 11371, "highest_polar_longitudinal_frequency_cm-1": 702, "lines": [{"frequency_cm-1": 68, "symmetry": "A2u (∥ c)", "relative_intensity": 4, "raman_active": false, "kinetic_energy": "In 65%, W 28%"}, {"frequency_cm-1": 75, "symmetry": "Eg", "relative_intensity": null, "raman_active": true, "kinetic_energy": "W 44%, In 32%, O 23%"}, {"frequency_cm-1": 75, "symmetry": "A2g", "relative_intensity": null, "raman_active": false, "kinetic_energy": "W 49%, In 45%"}, {"frequency_cm-1": 80, "symmetry": "Eu (⊥ c)", "relative_intensity": 19, "raman_active": false, "kinetic_energy": "La 90%"}, {"frequency_cm-1": 92, "symmetry": "A2u (∥ c)", "relative_intensity": 13, "raman_active": false, "kinetic_energy": "La 55%, O 37%"}, {"frequency_cm-1": 100, "symmetry": "A2g", "relative_intensity": null, "raman_active": false, "kinetic_energy": "In 48%, W 29%, O 22%"}, {"frequency_cm-1": 116, "symmetry": "Eu (⊥ c)", "relative_intensity": 22, "raman_active": false, "kinetic_energy": "La 73%"}, {"frequency_cm-1": 150, "symmetry": "Eu (⊥ c)", "relative_intensity": 0, "raman_active": false, "kinetic_energy": "O 85%"}, {"frequency_cm-1": 168, "symmetry": "A1u", "relative_intensity": null, "raman_active": false, "kinetic_energy": "La 96%"}, {"frequency_cm-1": 186, "symmetry": "Eg", "relative_intensity": null, "raman_active": true, "kinetic_energy": "O 68%, In 20%"}, {"frequency_cm-1": 228, "symmetry": "Eu (⊥ c)", "relative_intensity": 100, "raman_active": false, "kinetic_energy": "O 76%"}, {"frequency_cm-1": 236, "symmetry": "Eg", "relative_intensity": null, "raman_active": true, "kinetic_energy": "O 82%, W 17%"}, {"frequency_cm-1": 241, "symmetry": "A2u (∥ c)", "relative_intensity": 4, "raman_active": false, "kinetic_energy": "O 69%, W 17%"}, {"frequency_cm-1": 242, "symmetry": "Eu (⊥ c)", "relative_intensity": 0, "raman_active": false, "kinetic_energy": "In 43%, W 38%, O 16%"}, {"frequency_cm-1": 249, "symmetry": "Eg", "relative_intensity": null, "raman_active": true, "kinetic_energy": "In 43%, O 39%, W 18%"}, {"frequency_cm-1": 280, "symmetry": "A2g", "relative_intensity": null, "raman_active": false, "kinetic_energy": "O 87%"}, {"frequency_cm-1": 289, "symmetry": "A1u", "relative_intensity": null, "raman_active": false, "kinetic_energy": "O 98%"}, {"frequency_cm-1": 331, "symmetry": "A1g", "relative_intensity": null, "raman_active": true, "kinetic_energy": "O 100%"}, {"frequency_cm-1": 360, "symmetry": "Eu (⊥ c)", "relative_intensity": 79, "raman_active": false, "kinetic_energy": "O 93%"}, {"frequency_cm-1": 382, "symmetry": "Eg", "relative_intensity": null, "raman_active": true, "kinetic_energy": "O 95%"}, {"frequency_cm-1": 405, "symmetry": "A2u (∥ c)", "relative_intensity": 64, "raman_active": false, "kinetic_energy": "O 77%"}, {"frequency_cm-1": 451, "symmetry": "Eu (⊥ c)", "relative_intensity": 98, "raman_active": false, "kinetic_energy": "O 97%"}, {"frequency_cm-1": 468, "symmetry": "A2g", "relative_intensity": null, "raman_active": false, "kinetic_energy": "O 95%"}, {"frequency_cm-1": 469, "symmetry": "Eg", "relative_intensity": null, "raman_active": true, "kinetic_energy": "O 96%"}, {"frequency_cm-1": 524, "symmetry": "A2u (∥ c)", "relative_intensity": 39, "raman_active": false, "kinetic_energy": "O 96%", "motion": "stretches W–O"}, {"frequency_cm-1": 537, "symmetry": "Eu (⊥ c)", "relative_intensity": 0, "raman_active": false, "kinetic_energy": "O 99%", "motion": "stretches W–O"}, {"frequency_cm-1": 547, "symmetry": "Eu (⊥ c)", "relative_intensity": 20, "raman_active": false, "kinetic_energy": "O 97%"}, {"frequency_cm-1": 552, "symmetry": "Eg", "relative_intensity": null, "raman_active": true, "kinetic_energy": "O 100%", "motion": "stretches W–O"}, {"frequency_cm-1": 559, "symmetry": "A1g", "relative_intensity": null, "raman_active": true, "kinetic_energy": "O 100%"}, {"frequency_cm-1": 561, "symmetry": "A1u", "relative_intensity": null, "raman_active": false, "kinetic_energy": "O 99%"}, {"frequency_cm-1": 568, "symmetry": "Eg", "relative_intensity": null, "raman_active": true, "kinetic_energy": "O 96%", "motion": "stretches W–O"}, {"frequency_cm-1": 704, "symmetry": "A2g", "relative_intensity": null, "raman_active": false, "kinetic_energy": "O 89%", "motion": "stretches W–O"}, {"frequency_cm-1": 787, "symmetry": "A1u", "relative_intensity": null, "raman_active": false, "kinetic_energy": "O 100%", "motion": "stretches W–O"}, {"frequency_cm-1": 790, "symmetry": "A1g", "relative_intensity": null, "raman_active": true, "kinetic_energy": "O 100%", "motion": "stretches W–O"}]}, "structure": {"cell": {"a": 5.408, "c": 10.158}, "sites": [["La", "2b", 0, 0, 0], ["In", "2c", "1/3", "2/3", 0.25], ["W", "2d", "2/3", "1/3", 0.25], ["O", "12i", 0.0318, 0.3835, 0.6419]], "relaxed_in": "r²SCAN", "starting_structure": "a calculated one from the Alexandria database"}, "ground_state": {"method": "r²SCAN", "program": "dft", "energy_above_hull_meV_per_atom": 97, "magnetic_order": "none"}, "notes_on_the_results": {"notes": ["The second strongest line, at 451 cm⁻¹, is 98% as strong as the strongest, so a small error could make them change places.", "The Born charges, as means over directions and each element's atoms, are 4.75 for La, 3.30 for In, 7.72 for W and −2.63 for O. A line's dipole needn't follow from the mean Born charges, since their principal values run from 1.88 to 4.01 for In and from −4.47 to −1.21 for O."]}, "run_times": {"this_property": ["r²SCAN DFPT Γ-point phonons, permittivity and Born charges with their ground state (18 atoms, 48 k-points, further k-points of its own for the field's response): 33 s on 16 vCPUs (AMD EPYC)."]}}